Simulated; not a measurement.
{"formula": "BaZnO2", "space_group": "Cmcm", "property": "surface energy and band edges", "of": {"face": "(0 1 0)", "termination": "O, with Ba at 0.77 Å beneath it as cut"}, "method": {"name": "r²SCAN on a slab, with HSE06 for the band edges that are marked so", "program": "dft", "known_error": "In our tests on ten faces, ionisation energies were on average 0.4 eV off in HSE06 and 0.8 in r²SCAN, and up to 1.1 and 1.7 too low (MgO), and seven faces' affinities 0.3 and 0.4 eV off on average, and up to 0.9 and 1.2; the surface energy is untested."}, "notes": ["The band edges are the crystal's own, and leave out the face's states in the gap.", "The cut breaks 19.3 Ba–O (2.79 Å) bonds per nm², for the two new faces together.", "The slab is bare and stoichiometric. A learned potential (PET-OMat) chose its cut and starting positions, from which r²SCAN relaxed it, with its middle held. A reconstruction may have been missed.", "The remaining notes are on the crystal's structure and ground state.", "The gap in r²SCAN is typically 20 to 30% too narrow, by our tests."], "caution": "The crystal's structure or ground state is in some doubt; see the notes after the results.", "structure": {"cell": {"a": 3.478, "b": 11.986, "c": 5.945}, "sites": [["Ba", "4c", 0, 0.3728, 0.25], ["Zn", "4c", 0, 0.1073, 0.25], ["O", "4a", 0, 0, 0], ["O", "4c", 0, 0.691, 0.25]], "relaxed_in": "r²SCAN", "starting_structure": "a calculated one from the Alexandria database", "slab": {"atoms": 32, "thickness_A": 24.0, "surface_cell": {"a": 3.48, "b": 5.94, "gamma": 90.0}}}, "values": {"surface_energy_J_per_m2": 0.91, "ionisation_energy_eV": 4.92, "electron_affinity_eV": 2.09, "ionisation_energy_hse06_eV": 5.67, "electron_affinity_hse06_eV": 1.8, "gap_at_face_eV": 2.36, "filled_surface_states_above_valence_top_eV": 0.47, "tensile_surface_stress_averaged_over_directions_N_per_m": -0.3, "outer_atoms_move_out_from_slab_middle_A": {"O": -0.2}}, "ground_state": {"method": "r²SCAN", "program": "dft", "energy_above_hull_meV_per_atom": 6, "magnetic_order": "none"}, "notes_on_the_results": {"notes": ["The remaining notes are on the crystal's structure and ground state.", "The crystal lies 6 meV per atom above another structure of this formula, a measured one (COD 1540010) in space group P3_121."]}, "run_times": {"this_property": ["The learned potential PET-OMat, first guess at the structure, which DFT may not use (8 atoms): 10 s on 4 vCPUs (AMD EPYC).", "The learned potential PET-OMat, screening and relaxations of candidate slabs, 3 runs (at most 128 atoms): from 48 s (1 face) to 6.1 min (14 faces) on 16 vCPUs (AMD EPYC), summing to 7.8 min.", "r²SCAN relaxation in a fixed cell, 6 runs (cell with vacuum): from 12 s (24 atoms, 15 k-points, 5 steps) to 30 s (72 atoms, 6 k-points, 7 steps) on 16 vCPUs (AMD EPYC), summing to 2.0 min.", "r²SCAN single point, 9 runs: from 7 s (8 atoms, 120 k-points) to 39 s (48 atoms, 6 k-points, cell with vacuum) on 4 vCPUs (AMD EPYC), summing to 3.4 min.", "r²SCAN single point, 3 runs (cell with vacuum): from 14 s (48 atoms, 12 k-points) to 25 s (72 atoms, 8 k-points) on 16 vCPUs (AMD EPYC), summing to 57 s.", "r²SCAN single point with band energies, 3 runs (cell with vacuum): from 34 s (32 atoms, 24 k-points, bands at 37 k-points) to 65 s (72 atoms, 8 k-points, bands at 18 k-points) on 16 vCPUs (AMD EPYC), summing to 2.6 min.", "r²SCAN single point with band energies, 2 runs (8 atoms, bands at 1 k-point): 7 s (80 k-points) and 7 s (72 k-points) on 4 vCPUs (AMD EPYC).", "HSE06 single point with band energies (8 atoms, 80 k-points, bands at 1 k-point): 13 s on 16 vCPUs (AMD EPYC).", "HSE06 single point, 3 runs (cell with vacuum): from 24 s (24 atoms, 12 k-points) to 1.9 min (48 atoms, 6 k-points) on 16 vCPUs (AMD EPYC), summing to 3.0 min.", "Together these used 4.7 vCPU-hours.", "These runs were for 3 cuts of its faces together."]}}